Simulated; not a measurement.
{"formula": "BaZr(AsO4)2", "space_group": "C2/m", "property": "dielectric response", "method": {"name": "r²SCAN perturbation theory, at 0 K", "program": "dft"}, "notes": ["The indices and the reflectance, at normal incidence, hold well below the gap and above the vibrations, and the polarisability is by Clausius and Mossotti's relation. A single permittivity is a mean over directions, and the single index and the reflectance follow from the mean electronic permittivity. The principal indices are listed lowest first, and the birefringence is their spread.", "Tensors have x along a and y in the plane of a and b, and a Born tensor is that of the atom at its site's listed position, with a row for each direction of the field. An element's sites are numbered in the structure's order.", "The listed frequencies are harmonic, at Γ and transverse, with each degenerate set given once. Stability away from Γ wasn't calculated.", "The remaining notes are on the crystal's structure and ground state.", "The gap in r²SCAN is typically 20 to 30% too narrow, by our tests."], "caution": "Some of these results are doubtful; see the notes after them.", "values": {"static_permittivity": null, "electronic_permittivity": 3.09, "ionic_permittivity": null, "refractive_index": 1.76, "principal_refractive_indices": [1.749, 1.763, 1.764], "birefringence": 0.015, "reflectance_below_the_gap": 0.076, "electronic_polarisability_Å3_per_formula_unit": 18.9, "static_permittivity_tensor": null, "electronic_permittivity_tensor": [[3.1, 0, 0.02], [0, 3.11, 0], [0.02, 0, 3.07]], "born_charges_e": [{"site": "Ba", "mean": 2.72, "tensor": [[2.55, 0, 0.1], [0, 2.43, 0], [-0.36, 0, 3.19]]}, {"site": "Zr", "mean": 5.47, "tensor": [[5.95, 0, -1.1], [0, 5.56, 0], [1.04, 0, 4.9]]}, {"site": "As", "mean": 3.81, "tensor": [[3.81, 0, 0.54], [0, 4.16, 0], [-0.24, 0, 3.45]]}, {"site": "O1", "mean": -2.07, "tensor": [[-3.43, 0, -1.1], [0, -1.17, 0], [-1.06, 0, -1.61]]}, {"site": "O2", "mean": -1.64, "tensor": [[-1.65, 0, 0.21], [0, -1.33, 0], [0.48, 0, -1.93]]}, {"site": "O3", "mean": -2.1, "tensor": [[-1.49, -0.91, 0.42], [-0.79, -2.83, 0.84], [0.24, 0.55, -1.98]]}], "infrared_active_frequencies_cm-1": [20, 65, 99, 114, 160, 174, 218, 234, 308, 326, 326, 366, 416, 469, 756, 789, 863, 890], "permittivity_that_each_adds": null, "other_optical_frequencies_cm-1": [102, 113, 151, 168, 227, 293, 354, 375, 377, 404, 505, 784, 817, 892, 951], "highest_polar_longitudinal_frequency_cm-1": 958}, "structure": {"cell": {"a": 8.633, "b": 5.59, "c": 7.992, "beta": 93.53}, "sites": [["Ba", "2a", 0, 0, 0], ["Zr", "2c", 0, 0, 0.5], ["As", "4i", 0.3689, 0, 0.7183], ["O", "4i", 0.233, 0, 0.5587], ["O", "4i", 0.3069, 0, 0.9104], ["O", "8j", 0.0199, 0.2527, 0.3067]], "relaxed_in": "r²SCAN", "starting_structure": "a calculated one from the Materials Project"}, "ground_state": {"method": "r²SCAN", "program": "dft", "energy_above_hull_meV_per_atom": 0, "magnetic_order": "none"}, "notes_on_the_results": {"notes": ["The static permittivity is too unsure to count as a result. A polar vibration, at 20 cm⁻¹, is too near zero to tell whether the crystal would distort, since for such a vibration a real frequency under 23 cm⁻¹ can't be told from an imaginary one. As calculated, the static permittivity would be 72.1 along b, and from 8.49 to 11.5 in the plane of a and c, with a mean of 30.7. The polar vibrations' mean frequency, weighted by what each adds and taken over inverse squares, is only roughly 23 cm⁻¹.", "The lowest optical vibration's kinetic energy is 52% Ba and 38% O, and the highest one's 87% O and 13% As.", "The structure's symmetry forbids piezoelectricity."], "on_the_method": {"known_error": "In our tests against measurements, in r²SCAN, electronic permittivities under 5, in transition metals' compounds, were typically 10% off (4 crystals)."}}, "run_times": {"this_property": ["r²SCAN DFPT Γ-point phonons, permittivity and Born charges with their ground state (12 atoms, 48 k-points, further k-points of its own for the field's response): 21 s on 16 vCPUs (AMD EPYC)."]}}